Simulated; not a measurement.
{"formula": "CaZn13", "space_group": "Fm-3c", "property": "Bader charges", "method": {"name": "r²SCAN, with Bader's analysis of the density", "program": "our DFT code", "known_error": "In our tests on over 100 crystals, our DFT code's and VASP's mean charges of an element differed by 0.01 e in the median, and by about 0.3 e at most, in perchlorates, where our DFT code's match a calculation with all the electrons."}, "notes": ["A Bader charge is not an oxidation state: in a salt it's usually smaller, and in an alloy it also counts how the atoms share the space.", "Our own script averages the atoms' charges, and gives any maximum of the density on a bond between two like atoms of a non-metal or metalloid to those atoms.", "Electrons between the atoms, as in an electride, count as an atom's unless the density has a maximum there."], "structure": {"cell": {"a": 12.027}, "sites": [["Ca", "8a", 0.25, 0.25, 0.25], ["Zn", "8b", 0, 0, 0], ["Zn", "96i", 0, 0.1201, 0.1796]], "relaxed_in": "r²SCAN", "starting_structure": "a calculated one from the Materials Project"}, "values": {"mean_charges_e": {"Ca": 1.44, "Zn": -0.11}, "mean_basin_volumes_Å3": {"Ca": 15.4, "Zn": 15.5}}, "ground_state": {"method": "r²SCAN", "program": "our DFT code", "energy_above_hull_meV_per_atom": 4, "magnetic_order": "none"}, "run_times": {"this_property": ["Our DFT code, r²SCAN single point with Bader charges (28 atoms, 6×6×6 k-mesh): 18 s on 16 vCPUs (AMD EPYC)."]}}